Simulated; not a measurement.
{"formula": "Sc2Zr3N4", "space_group": "P-3m1", "property": "magnetic ground state among collinear orders", "method": {"name": "r²SCAN", "program": "dft", "known_error": "On metals with no moment on V to Ni or in an f shell in our tests, it told rightly whether a magnet has a net moment or is an antiferromagnet in 4 of 7, gave moments to 7 of 18 that have no magnetic order, and made weak magnets' moments several times too large. Its competing phases and elements may have used one too. Put on one zero, their energies agreed within 0.13 meV per atom in nine of ten, but about one magnetic run in fifty ended in another state."}, "notes": ["The moments are spins alone, and a site's is that within a sphere whose radius is about 0.4 of its atom's shortest bond.", "A label such as Zr2 counts that element's sites, in the structure's order.", "The polarisation is averaged over about 0.1 eV."], "caution": "Some of these results are doubtful; see the notes after them.", "structure": {"cell": {"a": 3.228, "c": 13.096}, "sites": [["Sc", "2d", "1/3", "2/3", 0.2021], ["Zr", "1a", 0, 0, 0], ["Zr", "2d", "1/3", "2/3", 0.6024], ["N", "2c", 0, 0, 0.2975], ["N", "2d", "1/3", "2/3", 0.9027]], "relaxed_in": "r²SCAN", "starting_structure": "a calculated one from the Alexandria database"}, "values": {"magnetic_order": "ferromagnetic", "kind_of_order_is_decided_in_this_method": false, "net_moment_μB_per_formula_unit": 0.41, "magnetisation_T": 0.041, "site_moments_μB": {"Zr2": 0.06}, "spin_polarisation_at_fermi_level_percent": 30, "list_of_orders": [{"order": "parallel spins", "energy_meV_per_magnetic_atom": 0}, {"order": "no moments", "energy_meV_per_magnetic_atom": 10.0}]}, "ground_state": {"method": "r²SCAN", "program": "dft", "energy_above_hull_meV_per_atom": 36}, "notes_on_the_results": {"notes": ["By their coarse meshes of k-points, the list's energies can be several meV off.", "The magnetic order is undecided, since a rougher run with opposed spins, which are slight within the atomic spheres, ended near or below parallel spins and wasn't followed up. The values are for the lowest of the other states. DFT often gives a metal weak moments that the real one lacks, so this one's may not be real.", "No state is clearly lower than this one, of those found from six collinear starts. The list's distances and energies, per magnetic atom, are from rougher runs with fewer k-points, on the structure relaxed from parallel spins. With the full k-points, and relaxed only where that promised a gain, the best other state lies 9.4 meV per magnetic atom higher. Most of the moment lies outside the spheres of the atoms that count as magnetic, so these energies aren't couplings between those atoms' spins. One rougher run, whose opposed spins are slight within the atomic spheres, ended level with parallel spins, and isn't counted among the other states. So their lead may be smaller. The atoms that count as magnetic here are 2/3 of the Zr."]}}